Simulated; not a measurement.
{"formula": "Sr2Pd5Ge3", "space_group": "Ibam", "property": "Bader charges", "method": {"name": "r²SCAN, with Bader's analysis of the density", "program": "our DFT code", "known_error": "In our tests on over 100 crystals, our DFT code's and VASP's mean charges of an element differed by 0.01 e in the median, and by about 0.3 e at most, in perchlorates, where our DFT code's match a calculation with all the electrons."}, "notes": ["Sites are numbered by element in the order of the structure's list, and are given only where an element's atoms differ by 0.05 e or more.", "A Bader charge is not an oxidation state: in a salt it's usually smaller, and in an alloy it also counts how the atoms share the space.", "Our own script averages the atoms' charges, and gives any maximum of the density on a bond between two like atoms of a non-metal or metalloid to those atoms.", "Electrons between the atoms, as in an electride, count as an atom's unless the density has a maximum there."], "structure": {"cell": {"a": 9.78, "b": 12.586, "c": 6.485}, "sites": [["Sr", "8j", 0.2491, 0.3691, 0], ["Pd", "4a", 0, 0, 0.25], ["Pd", "8g", 0, 0.234, 0.25], ["Pd", "8j", 0.1256, 0.613, 0], ["Ge", "4b", 0.5, 0, 0.25], ["Ge", "8j", 0.1221, 0.1226, 0]], "relaxed_in": "r²SCAN", "starting_structure": "a calculated one from the Alexandria database"}, "values": {"mean_charges_e": {"Sr": 1.44, "Pd": -0.62, "Ge": 0.08}, "charges_of_unlike_sites_e": {"Pd1": -0.55, "Pd2": -0.58, "Pd3": -0.71}, "mean_basin_volumes_Å3": {"Sr": 18.2, "Pd": 21.7, "Ge": 18.3}}, "ground_state": {"method": "r²SCAN", "program": "our DFT code", "energy_above_hull_meV_per_atom": 25, "magnetic_order": "none"}, "run_times": {"this_property": ["Our DFT code, r²SCAN single point with Bader charges (20 atoms, 256 k-points): 22 s on 16 vCPUs (AMD EPYC)."]}}